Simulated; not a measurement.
{"formula": "La10Ge3Te3", "space_group": "P-62m", "property": "magnetic ground state among collinear orders", "method": {"name": "r²SCAN", "program": "dft", "known_error": "On metals with no moment on V to Ni or in an f shell in our tests, it told rightly whether a magnet has a net moment or is an antiferromagnet in 4 of 7, gave moments to 7 of 18 that have no magnetic order, and made weak magnets' moments several times too large. Its competing phases and elements may have used any of our builds. Put on one zero, their energies agreed within 0.13 meV per atom in nine of ten, but about one magnetic run in fifty ended in another state."}, "notes": ["The moments are spins alone, and a site's is that within a sphere whose radius is about 0.4 of its atom's shortest bond.", "A label such as La1 counts that element's sites, in the structure's order.", "The values with spin–orbit coupling rest on a further run, with no atom moved and the spins started along c. All the others leave it out.", "The polarisation is averaged over about 0.1 eV."], "caution": "Some of these results are doubtful; see the notes after them.", "values": {"magnetic_order": "ferromagnetic", "kind_of_order_is_decided_in_this_method": true, "net_moment_μB_per_formula_unit": 3.17, "magnetisation_T": 0.073, "site_moments_μB": {"La1": 0.11, "La2": 0.05, "La3": 0.27, "Ge": -0.06}, "spin_polarisation_at_fermi_level_percent": 6, "with_spin_orbit": {"sizes_of_spin_moments_μB": {"La": {"from": 0.05, "to": 0.25}}, "net_spin_moment_μB_per_formula_unit": 3.08}, "without_it_on_the_same_k_points": {"sizes_of_spin_moments_μB": {"La": {"from": 0.05, "to": 0.25}}, "net_spin_moment_μB_per_formula_unit": 3.08}, "list_of_orders": [{"order": "parallel spins", "energy_meV_per_magnetic_atom": 0}, {"order": "spins opposed in 1/3 of the La3–La3 pairs at 5.42 Å and 1/3 at 6.40 Å", "energy_meV_per_magnetic_atom": 3.6}, {"order": "spins opposed in 2/3 of the La3–La3 pairs at 5.42 Å and 2/3 at 6.40 Å (0.2 μB on La)", "energy_meV_per_magnetic_atom": 8.2}, {"order": "no moments", "energy_meV_per_magnetic_atom": 19.7}]}, "structure": {"cell": {"a": 9.386, "c": 6.586}, "sites": [["La", "3f", 0.254, 0, 0], ["La", "3g", 0.7456, 0, 0.5], ["La", "4h", "1/3", "2/3", 0.2419], ["Ge", "3f", 0.6215, 0, 0], ["Te", "3g", 0.3859, 0, 0.5]], "relaxed_in": "r²SCAN", "starting_structure": "a calculated one from the Alexandria database"}, "ground_state": {"method": "r²SCAN", "program": "dft", "energy_above_hull_meV_per_atom": 79}, "notes_on_the_results": {"notes": ["By their coarse meshes of k-points, the list's energies can be several meV off.", "The pairs that Te bridges at over 140° are La–Te–La at 6.40 Å (143°). DFT often gives a metal weak moments that the real one lacks, so this one's may not be real.", "This is the lowest state found from 17 collinear starts. The list's distances and energies, per magnetic atom, are from rougher runs with fewer k-points, on the structure relaxed from parallel spins. With the full k-points, and relaxed only where that promised a gain, the best other state lies 5.9 meV per magnetic atom higher. The atoms that count as magnetic here are 2/5 of the La."]}}